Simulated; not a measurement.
{"formula": "C10H11NTe", "space_group": "P-1", "property": "refractive index and optical absorption", "method": {"name": "r²SCAN+rVV10 by independent particles, moved to HSE06's gap, without excitons, local fields, phonons or spin–orbit coupling", "program": "dft", "known_error": "In our tests on three crystals of molecules or rare-gas atoms the refractive index was 6 to 9% too high, partly because their relaxed cells are denser than the measured ones."}, "notes": ["Local fields, which are strong in a molecule or a molecular ion, would lower the index most along its bonds, and can halve the birefringence. If p, d or f levels of Te form a band edge, spin–orbit coupling mixes them, which can brighten a weak or forbidden transition, though not one that parity forbids, and can shrink the spread between polarisations.", "The onsets rest on HSE06's gap, which is too narrow in such crystals, and leave out excitons, which lower a real edge and so take back much of that error, or reverse it. In our two tests, that gap lay 0.3 and 0.4 eV above the measured edge of absorption.", "Coordinates of k are in the reciprocal axes of the conventional cell.", "The remaining notes are on the crystal's structure and ground state.", "In a crystal of molecules, the gap in r²SCAN+rVV10 was typically 35 to 45% narrower than by G₀W₀ in our tests."], "values": {"refractive_index_at_long_wavelengths": 1.87, "electronic_permittivity": 3.48, "refractive_index_at_589_nm": 1.93, "refractive_index_at_589_nm_by_polarisation": {"at 16° from a": 1.77, "at 49° from b": 1.91, "at 33° from c": 2.11}, "birefringence_at_long_wavelengths": 0.278, "birefringence_at_589_nm": 0.335, "abbe_number": 17, "onset_of_direct_absorption_at_1_per_μm_eV": 3.82, "onset_above_band_gap_eV": 0.04, "onset_of_direct_absorption_at_10_per_μm_eV": 3.95, "direct_absorption_at_589_nm_per_μm": 0, "efficiency_of_an_ideal_solar_cell_0.5_μm_thick_by_direct_absorption_percent": 0.2}, "structure": {"cell": {"a": 7.499, "b": 8.345, "c": 9.141, "alpha": 66.02, "beta": 66.24, "gamma": 83.54}, "sites": [["C", "2i", 0.0598, 0.1683, 0.1937], ["C", "2i", 0.0867, 0.6148, 0.19], ["C", "2i", 0.1196, 0.344, 0.1423], ["C", "2i", 0.1431, 0.648, 0.5955], ["C", "2i", 0.1535, 0.0782, 0.088], ["C", "2i", 0.2746, 0.4257, 0.9788], ["C", "2i", 0.2934, 0.2301, 0.4697], ["C", "2i", 0.3096, 0.158, 0.9286], ["C", "2i", 0.3498, 0.1482, 0.5856], ["C", "2i", 0.3674, 0.3332, 0.8753], ["H", "2i", -0.0002, 0.6599, 0.2924], ["H", "2i", 0.0607, 0.8989, 0.684], ["H", "2i", 0.061, 0.6964, 0.0724], ["H", "2i", 0.1132, 0.7676, 0.5007], ["H", "2i", 0.1017, 0.9443, 0.1308], ["H", "2i", 0.2, 0.5544, 0.5349], ["H", "2i", 0.2415, 0.6342, 0.1607], ["H", "2i", 0.2569, 0.6825, 0.626], ["H", "2i", 0.237, 0.3022, 0.3722], ["H", "2i", 0.3221, 0.5618, 0.9322], ["H", "2i", 0.4849, 0.4, 0.7499], ["N", "2i", 0.0323, 0.4309, 0.2497], ["Te", "2i", 0.4564, 0.0155, 0.7724]], "relaxed_in": "r²SCAN+rVV10", "starting_structure": "a measured one from the Crystallography Open Database"}, "ground_state": {"method": "r²SCAN+rVV10", "program": "dft", "energy_above_hull_meV_per_atom": 292, "magnetic_order": "none"}, "notes_on_the_results": {"notes": ["Every transition is moved up by 0.76 eV, which makes the least direct gap 3.82 eV, as in HSE06. The band gap in HSE06 is 3.77 eV, and without phonons nothing is absorbed between the two.", "The transition across r²SCAN+rVV10's least direct gap, at a point near k = (0.15, 0.33, 0.59), is weak: its Kane energy 2|p|²/m is 0.27 eV, as a mean over polarisations. The first transition at that point whose mean Kane energy is 1 eV or more lies 1.98 eV higher.", "Some polarisation reaches 1 per μm at 3.82 eV, and at 3.99 eV all of them do, a spread of 0.18 eV. The first polarisation lies at 33° from b and the last at 14° from a, 80° apart.", "Up to 11 eV, the mean ε₂, smoothed by 0.1 eV, has peaks of 2.8 at 4.6 eV, 6.8 at 5.9 eV and 2.6 at 8.8 eV.", "The remaining notes are on the crystal's structure and ground state.", "Its volume ends 8% smaller than in the measured structure from which it began. The calculation leaves out thermal and zero-point expansion."]}, "run_times": {"this_property": ["HSE06 single point with band energies (46 atoms, 12 k-points, bands at 6 k-points): 49 s on 16 vCPUs (Intel Xeon).", "r²SCAN+rVV10 single point with independent-particle optics (46 atoms, 36 k-points, 186 bands, k·p interpolation between the k-points): 44 s on 16 vCPUs (Intel Xeon).", "r²SCAN+rVV10 single point with independent-particle optics (46 atoms, 36 k-points, 1 k-point for the optics, 66 empty bands): 30 s on 16 vCPUs (Intel Xeon).", "Together these used 33 vCPU-minutes."]}}